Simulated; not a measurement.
{"formula": "SnSe", "space_group": "Pnma", "property": "the elastic constants, and the bulk, shear and Young's moduli, in a hybrid", "method": {"name": "small strains in a hybrid, starting from the crystal as relaxed in r²SCAN0", "program": "dft", "run_in": "r²SCAN0", "as_run": ["The DFT code strained the relaxed crystal in r²SCAN0. Its stresses are corrected for a coarse k-mesh by runs of r²SCAN."], "by_quantity": ["bulk modulus: r²SCAN0, Hill's mean"], "in_general": "The crystal is strained slightly along each independent direction, in the hybrid that relaxed it and its own magnetic order. Each cell's atoms are relaxed on a coarse k-mesh, and r²SCAN's change of stress on a fine one corrects for that, except in a magnetic or correlated insulator, or where a strain nearly closes r²SCAN's gap. The moduli are Hill's means at 0 K. The DFT code relaxes the crystal and each strained cell's atoms, and gives the stresses. Our own scripts combine them and fit the constants."}, "notes": ["The DFT code strained the relaxed crystal in r²SCAN0. Its stresses are corrected for a coarse k-mesh by runs of r²SCAN."], "structure": {"cell": {"a": 11.7, "b": 4.094, "c": 4.728}, "sites": [["Sn", "4c", 0.1219, 0.25, 0.1263], ["Se", "4c", 0.3506, 0.25, 0.0069]], "relaxed_in": "r²SCAN0", "starting_structure": "a calculated one from the Materials Project"}, "values": {"bulk_modulus_in_GPa": 23, "shear_modulus_in_GPa": 17, "Young's_modulus_in_GPa": 41}, "notes_on_the_results": {"notes": ["Elastic constants in GPa (atoms relaxed under strains of about 1%, x along a and y in the plane of a and b): C₁₁ = 37.5, C₁₂ = 9.3, C₁₃ = 9.0, C₂₂ = 71.4, C₂₃ = 28.9, C₃₃ = 30.0, C₄₄ = 30.5, C₅₅ = 17.3, C₆₆ = 17.9.", "A polycrystal, by Hill's mean: bulk modulus 23.5 GPa, shear modulus 17.2 GPa, Young's modulus 41.4 GPa, Poisson's ratio 0.21.", "Held at the hybrid's lattice and not its own, and with its atoms relaxed, r²SCAN gives a bulk modulus of 23.4 GPa and a shear modulus of 15.9 GPa."]}, "run_times": {"this_calculation": ["r²SCAN relaxation in a fixed cell for the elastic constants (8 atoms, 80 k-points, 6 steps): 43 s on 4 vCPUs (AMD EPYC).", "r²SCAN relaxation in a fixed cell for the elastic constants, 6 runs (8 atoms, 80 k-points): from 19 s (5 steps) to 26 s (6 steps) on 16 vCPUs, summing to 2.2 min.", "r²SCAN0 relaxation in a fixed cell for the elastic constants, 6 runs (8 atoms, 30 k-points): from 2.7 min to 6.5 min (both of those: 4 steps) on 16 vCPUs, summing to 27 min.", "r²SCAN single point for the elastic constants, 12 runs (8 atoms): from 5 s (30 k-points) to 9 s (80 k-points) on 4 vCPUs (AMD EPYC), summing to 79 s.", "Together these used 8.0 vCPU-hours."]}}